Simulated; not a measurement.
{"formula": "Na2S", "space_group": "P6_3/mmc", "property": "band gap", "method": {"name": "HSE06, without phonons or spin–orbit coupling, but for the values that name the coupling", "program": "dft", "known_error": "In our tests on 150 semiconductors to which it gave 1 to 4 eV, HSE06 missed the measured gap by 0.3 eV on average, and was up to about 1 eV too narrow in ionic ones."}, "notes": ["The remaining notes are on the crystal's structure and ground state.", "A real form can lie above another if it is made at high pressure or temperature. DFT can also misrank two forms, as r²SCAN puts rutile above anatase, and hcp Co above bcc."], "values": {"band_gap_eV": 2.75, "gap_type": "direct", "valence_top_at": "Γ", "conduction_bottom_at": "Γ", "least_direct_gap_eV": 2.75, "band_gap_with_spin_orbit_eV": 2.75}, "structure": {"cell": {"a": 4.629, "c": 6.498}, "sites": [["Na", "2a", 0, 0, 0], ["Na", "2c", "1/3", "2/3", 0.25], ["S", "2d", "1/3", "2/3", 0.75]], "relaxed_in": "r²SCAN", "starting_structure": "a calculated one from the Materials Project"}, "ground_state": {"method": "r²SCAN", "program": "dft", "energy_above_hull_meV_per_atom": 97, "band_gap_eV": 2.48, "magnetic_order": "none"}, "notes_on_the_results": {"notes": ["Spin–orbit coupling doesn't change the gap in r²SCAN on this structure, and so is taken not to change HSE06's.", "The remaining notes are on the crystal's structure and ground state.", "The crystal lies 97 meV per atom above another structure of this formula, a measured one (COD 4344366) in space group Fm-3m."]}, "run_times": {"this_property": ["HSE06 single point with band energies (6 atoms, 100 k-points, bands at 1 k-point): 8 s on 16 vCPUs (AMD EPYC).", "r²SCAN+SOC single point with band energies (6 atoms, 100 k-points, with a search for the band edges over many further k-points): 5 s on 16 vCPUs (AMD EPYC).", "Together these used 3.5 vCPU-minutes.", "Of these, the runs added for a study of the band edges with spin–orbit coupling (methods run: r²SCAN+SOC) used 80 vCPU-seconds.", "A calculation may also rest on runs that weren't added for it."]}}